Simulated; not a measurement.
{"film": "amorphous Ga–Zn oxide (Ga:Zn = 5:1)", "defect": "one H in an oxygen vacancy", "method": "Plane-wave PAW DFT in VASP 6.6.1, with the potentials In_d, Ga_d_GW, Zn, O and H, at 450 eV, in a periodic amorphous cell of about 72 metal atoms, made self-consistent at the one k-point (¼, ¼, ¼). Each run begins with a rough one in PBEsol, which in a charged cell gives a BRMIX warning, as it starts from neutral atoms. Every run is a single point at a structure that r²SCAN relaxed in our DFT code, in a cell that a learned potential had quenched. A defect's structure is a minimum from a search about one site. It needn't be the lowest there, nor its charge the stable one. The cell has one defect for about 100 O, and a uniform background cancels any charge. Its O are matched to the perfect film's by the least movement, which also names any vacant site, and a distance from the defect is from the nearest of that site and its H. r²SCAN and LAK are meta-GGAs, and HSE06 is a screened hybrid. A shift is a core electron's binding energy, as XPS sees it, less its element's mean in the perfect cell. An initial-state shift has no hole, and is that of the depth of r²SCAN's 1s level, for the metals too. A shift with the hole comes from the cost in total energy of taking an electron from one atom's O 1s, In 3d, Ga 2p or Zn 2p shell and out of the cell, while the valence electrons relax, without spin, and the atoms and the other core electrons are held. That cost less the 1s level's depth is set against its mean over eight O, or two atoms of that metal, drawn at random from the perfect cell, and the difference is added to the initial-state shift. A defect's cell is aligned with the perfect one on the levels of the half of the atoms that lie furthest from the defect. The atoms described are any hydroxyl's O, the nearest metal to any H on metal and, where electrons are trapped, the nearby metal or pair of metals whose spheres gain most s electrons in r²SCAN. Beside an H, those must also match the metals that hold the electrons in our DFT code. If that leaves no O or no metal, the most changed one is added, which is that within 4 Å whose 1s level the defect moves most, up or down. In, Ga and Zn count as bonded to O within 2.65, 2.35 and 2.5 Å, and to H within 2.45, 2.2 and 2.25, and H to O within 1.3.", "film's_making": "The film is modelled by 8 cubic, periodic and stoichiometric cells of 174 atoms, with no surface and no hydrogen of their own. A learned potential cooled each from a melt, at 10 K/ps from 1,900 to 700 K, at no pressure. r²SCAN relaxed the cells to zero pressure, though a cube keeps a shear stress of about 1 GPa, and aged them: it put a vacancy (neutral, and +2) or a proton at each O, or a hydride beside each metal atom, relaxed, undid that and relaxed again, and kept any form that was over 0.04 eV lower with no O–O or metal–metal bond. A wider search can still find lower ones. A sputtered or ALD film isn't made so, and its structure may differ.", "known_errors": "An initial-state shift can have the wrong sign beside a defect: in our first 450 or so defects, r²SCAN's hole added 0.4 to 1.0 eV at a hydroxyl, and took 0.3 to 1.0 eV from a metal with trapped electrons, 0.2 ± 0.1 from a hydride's metal and 0.1 ± 0.2 from an O beside a vacancy. Beside a charged defect that was alone, with no free carriers, the shifts would be roughly 0.2 eV higher for each positive charge and lower for each negative one, which can be 100% of them, and that isn't added. The few drawn atoms leave the zero of the shifts with a hole unsure by about 0.04 eV, or 8% of a shift of 0.5 eV. In five defects' cells, a cutoff of 600 eV or four k-points moved r²SCAN's shifts by at most 0.01 eV, or 2% of their mean size. Between gases, such shifts were within about 5% of those of PySCF with all electrons, though each metal had only two or three gases. No larger cell was tried, and no second code has repeated a film.", "lab_check": "Against hydroxyls' measured O 1s shifts in eight crystalline hydroxides and oxyhydroxides, r²SCAN's were 14% (0.16 eV) off on average, mostly too small, which passes our bar of 25%. LAK's and HSE06's were 12% off. In amorphous InGaZnO₄, ZnGa₂O₄ and ZnAl₂O₄, seven separations of O 1s from a metal's line, less the same in that metal's own oxide, were 92% (0.23 eV) off in r²SCAN, which misses that bar, though the sources themselves scatter by 0.1 to 0.3 eV. The shifts of metal–metal bonds in GaSe and InSe had the right sign and were 33% too small, but are too few for a test. No shift at a vacancy or a hydride was checked.", "series": "XPS shifts: single H atoms in oxygen vacancies in amorphous Ga–Zn oxide (Ga:Zn = 5:1)", "cell": {"name": "cell 2, site 115", "atoms_with_no_defect": "Ga60 Zn12 O102", "side_Å": 12.89, "film's_density_g/cm³": 5.2}, "charge": "−1", "hydrogen_is": "H on metal", "metals_about_the_vacant_site_in_the_perfect_film": "Ga3", "atoms_within_4_Å_of_the_defect_or_described_below,_by_their_numbers_in_this_cell,_xyz_in_Å": "the vacant site: 0.06 0.86 0.91; H 173: 0.00 0.00 0.00; Ga 48: 1.32 0.38 0.87; Ga 19: -1.64 -0.40 -0.18; Ga 40: 0.38 1.90 2.59; O 163: -2.10 0.17 1.54; O 106: -0.98 -1.55 -1.50; O 79: 2.38 0.34 -0.73; O 92: -2.06 1.13 -1.24; Zn 66: 0.64 -0.98 -2.48; O 161: 1.74 -1.11 1.90; O 133: -1.57 3.14 0.79; O 101: -1.28 -2.37 1.01; Ga 38: -2.56 2.04 1.92; O 72: -1.36 2.33 3.28; O 105: 0.00 0.78 -3.15; O 83: 0.49 0.88 4.20; O 75: 1.99 3.26 -0.33; Ga 13: -0.94 -3.21 -0.70; O 100: 0.99 3.71 2.60; Ga 42: -2.05 2.97 -0.96; Ga 21: -2.03 -1.39 2.63; Zn 68: 2.66 3.17 1.48; O 78: 3.38 1.40 2.08; Zn 62: 1.79 -0.44 3.84; O 152: 2.21 -1.97 -2.17; Ga 14: -1.86 0.91 -3.08; O 146: -3.57 -1.07 -0.28; Ga 29: 2.88 1.99 -1.34", "about_this_form": ["A wider search in r²SCAN has since found a lower form at this site and charge.", "Its H is bonded as at charge +1, and metals nearby trap the two further electrons. Except in Ga-rich films with no In, such forms nearly always lie over their site's form at +1 in HSE06, even with the Fermi level at the conduction edge."], "atoms": [{"line": "O 1s of atom 146", "is": "the most changed O within 4 Å", "neighbours_(and_how_many_O_each_metal_has)": "Ga at 1.88 Å (4 O), Ga at 1.98 Å (4 O), Ga at 2.05 Å (5 O), Zn at 2.15 Å (4 O)", "from_the_defect_Å": 3.74, "in_the_perfect_film": "Ga at 1.84 Å (4 O), Ga at 2.01 Å (5 O), Zn at 2.03 Å (4 O)", "moved_from_there_Å": 0.19, "initial-state_shift_in_r²SCAN_eV": 0.5, "of_which_the_change_from_the_perfect_film_eV": 0.59, "shift_with_the_hole_eV": {"r²SCAN": 0.27, "LAK": 0.25, "HSE06": 0.28}}, {"line": "Ga 2p of atom 48", "is": "a metal with a share of the trapped electrons", "neighbours": "O at 1.85 and 1.92 Å; H at 1.63 Å; nearest metal Ga at 2.48 Å", "from_the_defect_Å": 1.35, "in_the_perfect_film": "O at 1.80, 1.84, 1.85 and 1.89 Å; nearest metal Ga at 3.01 Å", "moved_from_there_Å": 0.54, "s_electrons_gained_in_r²SCAN": 0.09, "initial-state_shift_in_r²SCAN_eV": -0.13, "of_which_the_change_from_the_perfect_film_eV": -0.11, "shift_with_the_hole_eV": {"r²SCAN": -0.7, "LAK": -0.72, "HSE06": -0.74}}, {"line": "Ga 2p of atom 40", "is": "a metal with a share of the trapped electrons", "neighbours": "O at 1.91, 1.91 and 1.92 Å; nearest metal Ga at 2.48 Å", "from_the_defect_Å": 2.0, "in_the_perfect_film": "O at 1.85, 1.85, 1.86 and 1.87 Å; nearest metal Ga at 2.80 Å", "moved_from_there_Å": 0.38, "s_electrons_gained_in_r²SCAN": 0.13, "initial-state_shift_in_r²SCAN_eV": -0.22, "of_which_the_change_from_the_perfect_film_eV": -0.4, "shift_with_the_hole_eV": {"r²SCAN": -0.69, "LAK": -0.69, "HSE06": -0.73}}], "other_atoms_within_4_Å": {"columns": "the atom (and its neighbours), its distance from the defect in Å, its initial-state shift in r²SCAN, and the change in that from the perfect film, in eV", "rows": ["Ga 19 (5 O and 1 H, was 4 O) 1.70 -0.27 -0.40", "O 163 (Ga3, was Ga4) 2.36 -0.16 -0.43", "O 106 (Ga2Zn) 2.37 -0.55 -0.35", "O 79 (Ga3, was Ga3Zn) 2.51 -0.21 -0.50", "O 92 (Ga3) 2.66 -0.21 -0.18", "Zn 66 (4 O, was 5 O) 2.74 -0.22 0.23", "O 161 (Ga2Zn) 2.77 -0.41 -0.31", "O 133 (Ga2Zn) 2.80 -0.24 -0.13", "O 101 (Ga4, was Ga3) 2.88 -0.51 -0.08", "Ga 38 (5 O) 3.04 -0.09 -0.15", "O 72 (Ga4) 3.13 -0.30 -0.18", "O 105 (Ga2Zn) 3.24 -0.03 0.12", "O 83 (Ga2Zn) 3.32 -0.60 -0.40", "O 75 (Ga2Zn) 3.32 0.29 -0.01", "Ga 13 (4 O) 3.42 0.15 -0.03", "O 100 (Ga2Zn2) 3.44 0.02 -0.45", "Ga 42 (4 O) 3.52 -0.61 -0.01", "Ga 21 (5 O) 3.53 -0.07 -0.27", "Zn 68 (4 O) 3.53 0.31 -0.08", "O 78 (Ga2Zn) 3.56 -0.30 -0.35", "Zn 62 (4 O) 3.64 -0.09 -0.37", "O 152 (Ga2Zn) 3.67 -0.80 0.14", "Ga 14 (4 O) 3.71 -0.02 0.03", "Ga 29 (4 O) 3.75 -0.04 -0.17"]}, "initial-state_shifts_in_r²SCAN_of_the_cell's_101_O": {"mean_change_from_the_perfect_film_of_the_15_within_4_Å_eV": -0.17, "greatest_eV": {"here": 0.68, "at_the_same_sites_in_the_perfect_film": 0.72}, "number_over_+0.8_eV": {"here": 0, "at_the_same_sites_in_the_perfect_film": 0}}, "rough_addition_to_the_shifts_beside_the_defect_if_it_were_alone,_with_no_background_or_free_carriers,_as_a_point_charge_in_the_film's_calculated_static_permittivity_eV": -0.24, "mean_seconds_for_one_hole_on_16_vCPUs,_with_the_last_two_starting_from_r²SCAN's_orbitals": {"the start in PBEsol": 438, "r²SCAN": 505, "LAK": 493, "HSE06": 3701}, "run_times": ["r²SCAN ground state, with core levels and field gradients, in VASP, 2 runs (174 atoms): 493 to 519 s each on 16 vCPUs (Intel Xeon).", "single points with a core hole in r²SCAN, then LAK, then HSE06, in VASP, 3 runs (174 atoms): 5,018 to 5,251 s each on 16 vCPUs (AMD EPYC).", "LAK ground state, with core levels and field gradients, in VASP (174 atoms): 443 s on 16 vCPUs (AMD EPYC).", "HSE06 ground state, with core levels and field gradients, in VASP (174 atoms): 4,494 s on 16 vCPUs (AMD EPYC)."]}